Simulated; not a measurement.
{"formula": "HfO2", "space_group": "Pca2_1", "property": "vacancy", "of": {"defect": "Hf vacancy", "charge": 0}, "method": {"name": "r²SCAN supercell, relaxed in a fixed cell", "program": "dft", "known_error": "In 25 pure metals the vacancy's energy was 0.3 eV from the measured one on average and up to 1.1 eV off, and five vacancies other than O's in compounds with a gap were 0.2 to 1.1 eV too low; no alloy or metallic compound was checked, and of magnetic compounds only two oxides, whose O vacancies were 0.3 and 0.9 eV too high."}, "notes": ["Those differ slightly, which adds to the error of any difference between the runs, and can by itself fail a check.", "It is in a supercell of 96 atoms that repeats every 10.5 Å.", "In the compound the chemical potential of Hf is at most its element's, and wherever it is lower, the vacancy costs less by as much.", "Only the neutral defect was calculated, though in a crystal with a gap a charged one may cost less.", "The values leave out spin–orbit coupling.", "The remaining notes are on the crystal's structure and ground state.", "The gap in r²SCAN is typically 20 to 30% too narrow, by our tests."], "caution": "Some of these results are doubtful; see the notes after them.", "values": {"formation_energy_with_its_atom_put_in_its_element_eV": 15.85, "element_as": "hcp Hf (space group P6_3/mmc)", "change_of_net_moment_muB": 0.0}, "structure": {"cell": {"a": 5.247, "b": 5.031, "c": 5.06}, "sites": [["Hf", "4a", 0.0325, 0.233, 0], ["O", "4a", 0.133, 0.43, 0.3602], ["O", "4a", 0.2321, 0.9611, 0.7499]], "relaxed_in": "r²SCAN", "starting_structure": "a calculated one from the Materials Project"}, "ground_state": {"method": "r²SCAN", "program": "dft", "energy_above_hull_meV_per_atom": 20, "magnetic_order": "none"}, "notes_on_the_results": {"notes": ["With no atom moved, it would take 20.13 eV in a run without spin, and perhaps far less with spin.", "Relaxing moves the nearest atoms: 7 O by between 1.16 Å inwards and 0.29 Å outwards. That counts only the distance from the site, and the whole move is up to 2.14 Å. The distances that shorten by 0.4 Å or more, to under 3.6 Å, are 1 O–O from 2.97 to 1.44 Å, 1 O–O from 3.36 to 1.45 Å, 1 Hf–O from 5.20 to 3.12 Å, 1 Hf–O from 4.21 to 3.19 Å, 1 Hf–O from 4.82 to 3.20 Å, 1 Hf–O from 4.46 to 3.52 Å and 4 more, which may include new bonds.", "The crystal's gap in r²SCAN is 4.94 eV, and the vacancy leaves 2.0 empty states in it, about 4.2 eV above the valence band. Further empty levels lie down to about 0.2 eV under the conduction band, and its filled levels lie up to about 0.2 eV above the valence band.", "A learned potential (PET-OMat) gave DFT its first guess. It also pushed the atoms around this vacancy to look for other minima, and found 16 low ones, of which DFT took the five lowest. One of those led DFT to the form that counts. Such a search can miss a still lower one. Six further starting structures for DFT had a new bond or two between the vacancy's anions. Those gave no clearly lower form. Also relaxed: the same site from another pushed guess, 0.14 eV higher (its largest move is O's 2.00 Å, its shortest new contact is O–O at 1.44 Å and its highest filled level lies about 0.6 eV above the valence band); the same site from another pushed guess, 0.18 eV higher (its largest move is O's 1.08 Å and its shortest new contact is O–O at 1.34 Å); the same site from another pushed guess, 0.65 eV higher (its largest move is O's 1.41 Å, its shortest new contact is O–O at 1.45 Å and its highest filled level lies about 0.6 eV above the valence band); the same site from another pushed guess, 0.78 eV higher; the same site from a starting structure with bonded anions, 1.29 eV higher; the same site from the undistorted crystal, 1.47 eV higher; the same site from a starting structure with bonded anions, 1.65 eV higher; the same site from a starting structure with bonded anions, 1.70 eV higher; the same site from a starting structure with bonded anions, 2.56 eV higher; the same site from a starting structure with bonded anions, 2.84 eV higher.", "The remaining notes are on the crystal's structure and ground state.", "The crystal lies 20 meV per atom above another structure of this formula, a measured one (COD 1528988) in space group P2_1/c."]}, "run_times": {"this_property": ["The learned potential PET-OMat, relaxations of a supercell with a vacancy (95 atoms, 1 defect position): 98 s on 16 vCPUs (Intel Xeon).", "r²SCAN relaxation in a fixed cell, 19 runs (9 k-points): from 82 s (96 atoms, 5 steps) to 6.5 min (95 atoms, spin-polarised, 10 steps) on 16 vCPUs (AMD EPYC), summing to 77 min.", "r²SCAN single point, 32 runs (95 atoms): from 62 s (9 k-points) to 2.8 min (9 k-points, spin-polarised) on 16 vCPUs (AMD EPYC), summing to 62 min.", "r²SCAN single point, 2 runs (12 atoms): 8 s (72 k-points) and 16 s (216 k-points) on 4 vCPUs (AMD EPYC).", "r²SCAN single point, 2 runs (95 atoms, 9 k-points, spin-polarised): 7.9 to 8.1 min each on 16 vCPUs (AMD EPYC).", "Together these used 42 vCPU-hours.", "Its runs, timed or not, include those on the perfect crystal, but not any shared ones behind its element's energy."]}}